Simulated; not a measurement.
{"formula": "Pd2NbAl", "space_group": "P4/mmm", "property": "shifts of the vibrations at Γ with pressure", "method": {"name": "harmonic modes at Γ, from force constants by perturbation theory in r²SCAN, in cells with 2% less and more volume, with the shape and atoms relaxed", "program": "The DFT code, with our own scripts for the modes and their slopes", "known_error": "In our only test on a metal, Sb, the slope was nearly twice the measured one, while in 14 insulators without moments, half of 62 measured slopes, all under 10 cm⁻¹ per GPa, were met within 0.4."}, "notes": ["A Grüneisen parameter is −d ln ν/d ln V, and a slope is that times the frequency over the bulk modulus, both at zero pressure and 0 K.", "In our tests, two codes' Grüneisen parameters differed by up to 0.15 for lines above 170 cm⁻¹, and mostly by up to 0.4 for those from 90 to 150, and none under 90 was compared. For a line near 90 cm⁻¹ that pressure softens fast, they were −5.9 and −4.4.", "In our tests on 20 non-magnetic metals in r²SCAN, 1.5 times the k-points along each axis changed the highest line's Grüneisen parameter by 3% or less in 18, and by 10 and 14% in the other two.", "The k-points can move a metal's low modes far: in our tests a denser mesh raised one by half in one metal, and made a large imaginary one real in another."], "caution": "Some of these results are doubtful; see the notes after them.", "structure": {"cell": {"a": 2.867, "c": 7.341}, "sites": [["Pd", "2g", 0, 0, 0.2815], ["Nb", "1c", 0.5, 0.5, 0], ["Al", "1d", 0.5, 0.5, 0.5]], "relaxed_in": "r²SCAN", "starting_structure": "a calculated one from the Alexandria database"}, "values": {"highest_mode_slope_cm-1_per_GPa": 3.5, "highest_mode_gruneisen_parameter": 2.17, "least_gruneisen_parameter_of_modes_from_50_cm-1": 1.9, "modes": [{"frequency_cm-1": 115, "symmetry": "Eg", "allowed_in": "Raman", "gruneisen_parameter": 2.1, "slope_cm-1_per_GPa": 1.3, "kinetic_energy_and_motion": "Pd 100%"}, {"frequency_cm-1": 137, "symmetry": "Eu", "allowed_in": "infrared", "gruneisen_parameter": 1.9, "slope_cm-1_per_GPa": 1.4, "kinetic_energy_and_motion": "Nb 72%, Pd 25%"}, {"frequency_cm-1": 145, "symmetry": "A1g", "allowed_in": "Raman", "gruneisen_parameter": 2.4, "slope_cm-1_per_GPa": 1.9, "kinetic_energy_and_motion": "Pd 100%"}, {"frequency_cm-1": 198, "symmetry": "A2u", "allowed_in": "infrared", "gruneisen_parameter": 2.39, "slope_cm-1_per_GPa": 2.5, "kinetic_energy_and_motion": "Nb 71%, Pd 28%"}, {"frequency_cm-1": 264, "symmetry": "Eu", "allowed_in": "infrared", "gruneisen_parameter": 1.98, "slope_cm-1_per_GPa": 2.8, "kinetic_energy_and_motion": "Al 89%"}, {"frequency_cm-1": 309, "symmetry": "A2u", "allowed_in": "infrared", "gruneisen_parameter": 2.17, "slope_cm-1_per_GPa": 3.5, "kinetic_energy_and_motion": "Al 91%"}], "bulk_modulus_GPa": 189, "percent_change_of_axes_for_1_percent_of_volume": {"a": 0.35, "c": 0.3}}, "ground_state": {"method": "r²SCAN", "program": "dft", "energy_above_hull_meV_per_atom": 13, "magnetic_order": "none"}, "notes_on_the_results": {"notes": ["If it's really a metal, free electrons largely hide the infrared lines.", "A separate calculation of its harmonic spectrum, by frozen waves, found no imaginary mode at its own wavevectors."]}, "run_times": {"this_property": ["r²SCAN relaxation in a fixed cell, 7 runs (4 atoms, 3,468 k-points): from 4 s to 9 s (both of those: 1 step) on 16 vCPUs, summing to 40 s.", "r²SCAN DFPT Γ-point phonons with their ground state, 3 runs (4 atoms, 3,380 k-points): 2.0 to 3.6 min each on 16 vCPUs, summing to 8.6 min.", "Together these used 2.5 vCPU-hours."]}}